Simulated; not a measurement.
{"formula": "GdGa3(BO3)4", "space_group": "R32", "property": "magnetic ground state among collinear orders", "method": {"name": "r²SCAN", "program": "dft", "known_error": "On compounds whose moments are Gd's in our tests, it told rightly whether a magnet has a net moment or is an antiferromagnet in 74 of 88, and gave a net moment to 14 of the 68 antiferromagnets. Its competing phases and elements may have used any of our builds. Put on one zero, their energies agreed within 0.13 meV per atom in nine of ten, but about one magnetic run in fifty ended in another state."}, "notes": ["The moments are spins alone, and a site's is that within a sphere whose radius is about 0.4 of its atom's shortest bond.", "The gap in r²SCAN is typically 20 to 30% too narrow, by our tests."], "caution": "Some of these results are doubtful; see the notes after them.", "structure": {"cell": {"a": 9.471, "c": 7.46}, "sites": [["Gd", "3a", 0, 0, 0], ["Ga", "9d", 0.5516, 0, 0], ["B", "3b", 0, 0, 0.5], ["B", "9e", 0.4458, 0, 0.5], ["O", "9e", 0.5913, 0, 0.5], ["O", "9e", 0.8543, 0, 0.5], ["O", "18f", 0.0276, 0.2137, 0.185]], "relaxed_in": "r²SCAN", "starting_structure": "a calculated one from the Materials Project"}, "values": {"magnetic_order": "ferromagnetic", "kind_of_order_is_decided_in_this_method": false, "net_moment_μB_per_formula_unit": 7.0, "magnetisation_T": 0.42, "site_moments_μB": {"Gd": 6.89}}, "ground_state": {"method": "r²SCAN", "program": "dft", "energy_above_hull_meV_per_atom": 0}, "notes_on_the_results": {"notes": ["The lowest orders that were compared lie within 1 meV per magnetic atom of each other, so in this method the crystal would order only below about 10 K, if at all, unless other pairs of spins couple more strongly.", "The magnetic order is undecided, since the lowest states are too close to rank with confidence. One of them has opposed spins and no net moment, and the values are for another. The pairs that O bridges at over 140° are Gd–O–Gd at 6.01 Å (148°).", "This is the lowest state found from five collinear starts. With the full k-points, and relaxed only where that promised a gain, the best other state, in which the share of Gd–Gd pairs that are opposed is 1/3 at 6.01 Å, lies within 0.1 meV per Gd of it."]}}